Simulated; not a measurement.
{"film": "amorphous Ga–Zn oxide (Ga:Zn = 1:5)", "defect": "one H in an oxygen vacancy", "method": "Plane-wave PAW DFT in VASP 6.6.1, with the potentials In_d, Ga_d_GW, Zn, O and H, at 450 eV, in a periodic amorphous cell of about 72 metal atoms, made self-consistent at the one k-point (¼, ¼, ¼). Each run begins with a rough one in PBEsol, which in a charged cell gives a BRMIX warning, as it starts from neutral atoms. Every run is a single point at a structure that r²SCAN relaxed in our DFT code, in a cell that a learned potential had quenched. A defect's structure is a minimum from a search about one site. It needn't be the lowest there, nor its charge the stable one. The cell has one defect for about 100 O, and a uniform background cancels any charge. Its O are matched to the perfect film's by the least movement, which also names any vacant site, and a distance from the defect is from the nearest of that site and its H. r²SCAN and LAK are meta-GGAs, and HSE06 is a screened hybrid. A quadrupole coupling, as NMR sees it, is C_Q = eQV_zz/h, where V_zz is the largest principal value in size of the electric field gradient at the nucleus, with the atoms at rest and no spin. η is that tensor's asymmetry, from 0 to 1, and near 1 the sign of C_Q means little. Q is 2.85783 for ²H, −25.58 for ¹⁷O, 772 for ¹¹⁵In, 107 for ⁷¹Ga and 122 for ⁶⁷Zn, in mb (Pyykkö, Mol. Phys. 116, 1328, 2018), the last good to 8%. The cores are frozen, so their polarisation is left out. The atoms described are any H, any hydroxyl's O, the nearest metal to any H on metal and, where electrons are trapped, the nearby metal or pair of metals whose spheres gain most s electrons in r²SCAN. Beside an H, those must also match the metals that hold the electrons in our DFT code. If that leaves no O or no metal, the most changed one is added, which is that within 4 Å whose 1s level the defect moves most, up or down. In, Ga and Zn count as bonded to O within 2.65, 2.35 and 2.5 Å, and to H within 2.45, 2.2 and 2.25, and H to O within 1.3.", "film's_making": "The film is modelled by 7 cubic, periodic and stoichiometric cells of 150 atoms, with no surface and no hydrogen of their own. A learned potential cooled each from a melt, at 30 K/ps from 1,900 to 700 K, at no pressure. Most compositions were cooled more slowly, but those like this one then tend to crystallise. 1 more of this film's cells was dropped for beginning to crystallise. r²SCAN relaxed the cells to zero pressure, though a cube keeps a shear stress of about 1 GPa, and aged them: it put a vacancy (neutral, and +2) or a proton at each O, or a hydride beside each metal atom, relaxed, undid that and relaxed again, and kept any form that was over 0.04 eV lower with no O–O or metal–metal bond. A wider search can still find lower ones. A sputtered or ALD film isn't made so, and its structure may differ.", "known_errors": "Against PySCF's r²SCAN with all electrons in 11 small molecules, the gradients at In, Ga and Zn were on average 10 to 12% too small with the usual potentials, and 2 to 4% with semicore ones, which free the next s and p shells. With either they were about 4% too small at O, and 3% too large at H. In four cells of amorphous InGaZnO₄, semicore potentials raised In's by 10%, Ga's by 9% and Zn's by 4%. No value here is corrected for that. In five defects' cells with the usual potentials, a cutoff of 600 eV or four k-points moved an element's in r²SCAN by under 1% on average. No larger cell was tried, and no second code has repeated a film.", "lab_check": "Against seven measured couplings of Zn, Ga and O in crystalline oxides and hydroxides, r²SCAN's median miss was 20%, which misses our bar of 15%, LAK's 20% and HSE06's 18%. r²SCAN's were 20 to 26% too small at three Ga, 43% at the one Zn, and up to 17% too large at three O. With semicore potentials, which we tried afterwards, its median miss was 18%. We found none at In or H, or in a film.", "series": "Quadrupole couplings: single H atoms in oxygen vacancies in amorphous Ga–Zn oxide (Ga:Zn = 1:5)", "cell": {"name": "cell 1, site 86", "atoms_with_no_defect": "Ga12 Zn60 O78", "side_Å": 12.43, "film's_density_g/cm³": 5.27}, "charge": "−1", "hydrogen_is": "H on metal", "metals_about_the_vacant_site_in_the_perfect_film": "Ga2Zn", "atoms_within_4_Å_of_the_defect_or_described_below,_by_their_numbers_in_this_cell,_xyz_in_Å": "the vacant site: 0.05 0.32 0.42; H 149: 0.00 0.00 0.00; Ga 8: -1.57 0.27 -0.17; Zn 54: 1.74 0.25 -0.15; O 95: -1.67 1.05 1.90; O 119: 1.70 1.77 1.48; Ga 0: 0.08 1.70 2.45; Zn 70: -0.03 -1.65 -2.02; O 143: 1.74 -1.53 -1.21; O 97: -1.85 -0.85 -1.80; O 118: -2.11 1.95 -0.65; O 75: -2.84 -0.81 0.57; O 82: 2.78 -0.57 1.35; O 127: 2.19 1.81 -1.25; O 88: 0.51 0.32 3.59; O 79: 0.79 -2.57 1.83; Zn 43: 1.63 -1.16 2.90; Zn 58: 1.92 -2.76 0.34; Zn 62: 2.11 3.23 0.28; Zn 22: -2.52 2.69 1.26; O 136: 0.34 -0.58 -3.58; Ga 2: -2.91 -0.54 2.36; Zn 28: 3.38 1.12 2.34; Zn 39: -3.29 -1.96 -0.89; Zn 64: -0.08 4.04 2.39", "about_this_form": ["A wider search in r²SCAN has since found a lower form at this site and charge.", "Its H is bonded as at charge +1, and metals nearby trap the two further electrons. Except in Ga-rich films with no In, such forms nearly always lie over their site's form at +1 in HSE06, even with the Fermi level at the conduction edge."], "nuclei": [{"nucleus": "²H of atom 149", "is": "an H on metal", "neighbours_(and_how_many_O_each_metal_has)": "Ga at 1.60 Å (4 O), Zn at 1.77 Å (4 O); nearest O at 2.61 and 2.72 Å", "C_Q_MHz": {"r²SCAN": 0.095, "LAK": 0.099, "HSE06": 0.098}, "η": {"r²SCAN": 0.03, "LAK": 0.04, "HSE06": 0.02}}, {"nucleus": "¹⁷O of atom 75", "is": "the most changed O within 4 Å", "neighbours_(and_how_many_O_each_metal_has)": "Ga at 1.81 Å (5 O), Ga at 1.83 Å (4 O), Zn at 1.92 Å (4 O)", "from_the_defect_Å": 3.01, "in_the_perfect_film": "Ga at 1.78 Å (4 O), Ga at 1.83 Å (4 O), Zn at 2.00 Å (4 O)", "moved_from_there_Å": 0.3, "in_the_perfect_film_in_r²SCAN": {"C_Q_MHz": 5.12, "η": 0.66}, "C_Q_MHz": {"r²SCAN": 3.88, "LAK": 3.51, "HSE06": 4.13}, "η": {"r²SCAN": 0.47, "LAK": 0.47, "HSE06": 0.46}}, {"nucleus": "⁷¹Ga of atom 8", "is": "the nearest metal to an H on metal", "neighbours": "O at 1.83, 1.83, 1.99 and 2.21 Å; H at 1.60 Å; nearest metal Zn at 2.91 Å", "from_the_defect_Å": 1.6, "in_the_perfect_film": "O at 1.80, 1.81, 1.83 and 1.87 Å; nearest metal Zn at 2.82 Å", "moved_from_there_Å": 0.2, "in_the_perfect_film_in_r²SCAN": {"C_Q_MHz": 15.9, "η": 0.22}, "C_Q_MHz": {"r²SCAN": 22.4, "LAK": 22.6, "HSE06": 22.8}, "η": {"r²SCAN": 0.23, "LAK": 0.22, "HSE06": 0.24}}, {"nucleus": "⁶⁷Zn of atom 64", "is": "a metal with a share of the trapped electrons", "neighbours": "O at 1.92 and 2.00 Å; nearest metal Ga at 2.34 Å", "from_the_defect_Å": 4.21, "in_the_perfect_film": "O at 1.90, 1.96, 2.03 and 2.10 Å; nearest metal Ga at 2.72 Å", "moved_from_there_Å": 0.48, "s_electrons_gained_in_r²SCAN": 0.13, "in_the_perfect_film_in_r²SCAN": {"C_Q_MHz": 37.9, "η": 0.52}, "C_Q_MHz": {"r²SCAN": 46.7, "LAK": 47.4, "HSE06": 47.9}, "η": {"r²SCAN": 0.32, "LAK": 0.32, "HSE06": 0.34}}, {"nucleus": "⁷¹Ga of atom 0", "is": "a metal with a share of the trapped electrons", "neighbours": "O at 1.84, 1.89 and 1.95 Å; nearest metal Zn at 2.34 Å", "from_the_defect_Å": 2.46, "in_the_perfect_film": "O at 1.80, 1.82, 1.86 and 1.87 Å; nearest metal Zn at 2.72 Å", "moved_from_there_Å": 0.7, "s_electrons_gained_in_r²SCAN": 0.09, "in_the_perfect_film_in_r²SCAN": {"C_Q_MHz": 11.6, "η": 0.71}, "C_Q_MHz": {"r²SCAN": 29.4, "LAK": 29.6, "HSE06": 30.2}, "η": {"r²SCAN": 0.68, "LAK": 0.71, "HSE06": 0.71}}], "other_atoms_within_4_Å": {"columns": "the atom (and its neighbours), its distance from the defect in Å, C_Q in MHz in the perfect film in r²SCAN, the same here in r²SCAN, LAK and HSE06, and η here in r²SCAN", "rows": ["Zn 54 (4 O and 1 H, was 4 O) 1.77 -13.0 20.5 20.7 20.7 0.60", "O 95 (Ga3Zn, was GaZn3) 2.38 -2.20 2.63 2.54 2.62 0.74", "O 119 (GaZn3) 2.44 -2.02 3.14 3.10 3.23 0.94", "Zn 70 (4 O) 2.61 27.5 24.7 25.2 24.9 0.22", "O 143 (Zn4) 2.61 1.90 -1.70 -1.67 -1.74 0.95", "O 97 (GaZn3) 2.72 2.19 -2.38 -2.26 -2.43 0.92", "O 118 (GaZn3) 2.91 3.45 2.57 2.35 2.73 0.68", "O 82 (Zn4) 3.02 -1.66 2.24 2.17 2.29 0.76", "O 127 (Zn4) 3.10 -2.76 -3.05 -2.87 -3.17 0.10", "O 88 (Ga2Zn) 3.21 5.49 5.44 5.04 5.64 0.39", "O 79 (GaZn2) 3.25 3.86 3.78 3.43 3.96 0.59", "Zn 43 (4 O) 3.30 13.4 -9.8 -9.8 -10.1 0.42", "Zn 58 (4 O) 3.38 -24.1 -24.7 -25.0 -25.7 0.64", "Zn 62 (4 O) 3.57 21.4 26.0 26.5 26.2 0.30", "Zn 22 (4 O) 3.60 20.6 -20.4 -20.9 -21.4 0.34", "O 136 (GaZn2) 3.64 4.41 4.58 4.21 4.79 0.89", "Ga 2 (5 O, was 4 O) 3.64 -20.4 -26.5 -26.6 -27.4 0.27", "Zn 28 (4 O) 3.93 20.8 26.4 26.9 27.1 0.59", "Zn 39 (4 O) 3.94 23.1 20.2 20.6 20.7 0.77"]}, "run_times": ["r²SCAN ground state, with core levels and field gradients, in VASP, 2 runs (150 atoms): 291 to 376 s each on 16 vCPUs (Intel Xeon).", "LAK ground state, with core levels and field gradients, in VASP (150 atoms): 360 s on 16 vCPUs (Intel Xeon).", "HSE06 ground state, with core levels and field gradients, in VASP (150 atoms): 2,525 s on 16 vCPUs (AMD EPYC)."]}